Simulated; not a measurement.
{"formula": "ZnIn2SnO6", "space_group": "R3", "property": "barrier to an ion's migration", "of": {"ion": "O", "charge": -2, "mechanism": "vacancy", "path": "the easiest"}, "method": {"name": "HSE06 in a supercell, on paths from nudged elastic bands in the learned potential PET-MAD", "program": "The DFT code, with UPET 0.3.1 and ASE 3.30 for the paths", "known_error": "In our tests on 21 barriers of charged defects in insulators, nearly all of them vacancies, HSE06 missed the measured one by 0.16 eV on average and was too low in 17, where r²SCAN missed by 0.13 eV."}, "notes": ["The barrier is the least energy, above the lowest form of one isolated vacancy, at which the hops that were found join into an endless path. The energy to make the vacancy, its binding to other defects, and zero-point motion are left out.", "The supercell has 80 atoms and repeats every 10.8 Å, with the crystal's lattice held. The vacancy is made by removing O²⁻, against a uniform background charge, so no polaron goes with it. The lattice is r²SCAN's, and HSE06's own could give another barrier. The potential has no notion of charge, so its own energies may be those of another charge.", "The potential's own figures come from structures that the learned potential PET-MAD relaxed and DFT didn't. The potential was trained on r²SCAN, and has no notion of charge.", "HSE06 samples the supercell's whole zone with one special k-point.", "Within one search, any second potential only recalculates the energies, with no atom moved, and its figures aren't given here.", "An element's sites are numbered in the order in which the structure lists them.", "The search follows a limited number of forms and hops, and can miss a lower path.", "Fixed settings of the search for hops, unless a run says otherwise: BFGS relaxes the defect's forms to 0.015 eV/Å or for 150 steps, whichever comes first. Each hop is first relaxed halfway along, in up to 5 of the roomiest ways past the atoms in between. Only hops that may bear on a barrier, and a few more, get a band, by one of those ways. Another way gets one only if its middle lies below that band's top, so a lower way can be missed. A band starts with 5 to 9 images between its ends, and has springs of 1 eV/Å² and the improved tangent. FIRE moves it to 0.3 eV/Å or for 25 steps, and then, with its top image climbing and looser limits for the others, to 0.04 eV/Å or for 80 steps. A band that passes a resting place is split there. A top image that hasn't settled is then moved on its own, by BFGS. A hop is given up if its ends relax to other places, if over 0.12 eV/Å is left on its top image, or if an atom jumps over 2.2 Å between images. In a larger cell BFGS relaxes each form and saddle to 0.01 eV/Å or for 110 steps, with a saddle kept from moving along its unstable mode, or along its band if none is found. It counts as lost there if its fastest atom's distance to one of its 4 nearest neighbours changes by over 0.3 Å. Any band still running 120 minutes into the search is stopped, and so is any relaxation at 180 minutes.", "Fixed settings of the denser bands in PET-MAD: up to 12 hops that still have no saddle, and may decide the easiest path or the barrier that was asked for, get such bands from two starts, and keep the lower. Those have 7 to 35 images between their ends, whatever number the run has set, and springs of 5 eV/Å². FIRE moves them whole for up to 250 steps, and only then do their top images climb, by BFGS. They are given up 220 minutes into the search, and in this potential the search's other two limits on time are 180 minutes longer than usual.", "Fixed settings of DFT's correction of a hop: it takes up to 10 quasi-Newton steps, which start from the potential's force constants and move no atom over 0.2 Å. They end once the next is predicted to change the energy by under 0.02 eV, or 0.06 after the last that is allowed, and that change is added. A saddle whose first forces reach 0.15 eV/Å (rms) is also tested by a step off it, if any step is left. HSE06 takes its own such steps after the semilocal functional's, from that one's geometry and force constants wherever it has settled the cell.", "The values leave out spin–orbit coupling.", "The remaining notes are on the crystal's structure and ground state.", "The gap of an oxide of Zn, Cd, In or tetravalent Sn in r²SCAN is often half the real one."], "caution": "Some of these results are doubtful; see the notes after them.", "structure": {"cell": {"a": 5.398, "c": 14.326}, "sites": [["Zn", "3a", 0, 0, 0], ["In", "3a", 0, 0, 0.2199], ["In", "3a", 0, 0, 0.7235], ["Sn", "3a", 0, 0, 0.5121], ["O", "9b", 0.012, 0.7118, 0.6112], ["O", "9b", 0.0198, 0.3137, 0.1135]], "relaxed_in": "r²SCAN", "starting_structure": "a calculated one from the Alexandria database"}, "values": {"barrier_eV": 1.17, "hops_calculated_in_DFT": [{"between": "O1 and O2", "length_Å": 2.97, "direction": "along ⟨201⟩", "saddle_above_the_lowest_form_eV": 0.9}, {"between": "O1 and O2", "length_Å": 3.05, "direction": "along ⟨2 0 −1⟩", "saddle_above_the_lowest_form_eV": 1.17}, {"between": "O1 and O2", "length_Å": 3.11, "saddle_above_the_lowest_form_eV": 1.36}, {"between": "O1 and O2", "length_Å": 3.09, "saddle_above_the_lowest_form_eV": 1.4}], "energy_above_the_lowest_form_eV": {"O1": 0.0, "O2": 0.48}, "neighbours_of_the_moving_ion": {"at_the_limiting_saddle": "1 Zn at 2.01 Å and 2 In at 2.26 to 2.40 Å", "nearest_other_atom_there": "Sn at 2.38 Å", "nearest_Zn_there_had_they_not_moved": "1.91 Å", "nearest_Zn_when_it_is_on_its_lattice_site": "1 at 2.31 Å"}, "by_the_learned_potential_alone": {"barrier_without_size_correction_eV": null, "energies_along_the_limiting_hop_without_size_correction_eV": [0.0, 0.34, 0.89, 1.08, 0.99, 0.56, 0.19], "limiting_hop_bows_by_Å": 0.4}}, "ground_state": {"method": "r²SCAN", "program": "dft", "energy_above_hull_meV_per_atom": 40, "magnetic_order": "none"}, "notes_on_the_results": {"notes": ["As the potential relaxes it in this supercell, without DFT, the vacancy is lowest at O1. It is 0.17 eV higher at O2.", "The path that was followed crosses the crystal along ⟨−1 1 1⟩. With other hops, which only the potential followed here and puts no higher than the limiting one, a path crosses the crystal in all three directions.", "The barrier isn't corrected for the strain between the defect and its periodic copies, which is often worth 0.1 eV. The potential's correction, from a cell of 320 atoms (15.7 Å), wasn't applied, since the potential misses HSE06's energy for a form or saddle here by over 0.2 eV. With the larger cell's energies, the potential's own barrier would go from 1.08 to 1.16 eV. No elastic band was run there, and its forms and saddles were only relaxed again, so one of them may have turned into another. By a sum over point charges, the charge's interaction with its copies makes the barrier too high by about 0.5 eV divided by the static permittivity, which wasn't calculated.", "For comparison, r²SCAN by the DFT code puts the limiting saddle 1.05 eV above the same form of the vacancy, in the same supercell, where HSE06 has 1.17. r²SCAN's forces were already small for the vacancy, which it left as the potential had relaxed it.", "On the vacancy as the potential had relaxed it, HSE06 found forces of 0.18 eV/Å (rms), and took 1 step, which moved atoms by up to 0.08 Å. On the saddle as r²SCAN had relaxed it, HSE06 found forces of 0.15 eV/Å (rms), and took 10 steps, which moved atoms by up to 0.10 Å.", "Of 14 candidate hops, the potential has a finished band for 9. With no correction for the cell's size, it has the limiting hop's top at 1.08 eV. The lowest hops that this calculation left to the potential are one from O1 to O1, of 2.75 Å along ⟨1 −1 0⟩, with its top at 0.64 eV; one from O2 to O2, of 2.84 Å in the ab plane, at 1.49 eV; one from O1 to O2, of 2.85 Å, at 1.63 eV. Those with no finished band include one from O1 to O2, of 2.95 Å, whose roughly relaxed middle lies at 2.32 eV.", "HSE06's barrier was sought only for the easiest path. In the semilocal functional, the easiest path takes 1.05 eV, and joining hops into one network in all three directions takes 1.05 eV, by a calculation that rests partly on structures which only the potential relaxed.", "The potential's own barrier has no value, since the vacancy's forms shift against each other by 0.27 eV between supercells of 80 and 320 atoms. Taken as they stand, its energies give 1.08 eV in this supercell."]}, "run_times": {"this_property": ["HSE06 single point, 22 runs: from 11 s (10 atoms, 50 k-points) to 57 s (79 atoms, 1 k-point, charged cell) on 16 vCPUs (AMD EPYC), summing to 15 min.", "r²SCAN single point, 18 runs: from 5 s (10 atoms, 50 k-points) to 27 s (79 atoms, 1 k-point, charged cell) on 4 vCPUs (AMD EPYC), summing to 6.4 min.", "The learned potential PET-MAD, relaxations and nudged elastic bands for a vacancy's hops, then single points of the smaller cell in PET-OMat (79 atoms, at least 9 paths, minima and saddles relaxed again with 319 atoms): 10 min on 16 vCPUs (AMD EPYC).", "The learned potential PET-MAD, finite-difference Hessian to precondition DFT's steps, 6 runs (79 atoms): 48 to 62 s each on 4 vCPUs, summing to 5.6 min.", "Together these used 7.5 vCPU-hours."]}}